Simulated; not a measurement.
{"material": "amorphous SiO₂/largely crystalline HfO₂ with an oxide layer of 50% Ce and 50% Sn", "family": "dipole layers between amorphous silica and largely crystalline hafnia", "design": {"dopant": "Sn", "codopant": "Ce", "share": 50}, "added_cations_1e14_per_cm2": {"Ce": 3.63, "Sn": 3.63}, "method": "Learned potentials made this structure. NEP89 quenched the two films, and PET-MAD relaxed them, and then, with every mass set to 25 u, melted the middle of the stack at 5000 K, held it at 3200 K for 4.5 ps, cooled it to 1400 K in 9 ps and then to 100 K, and relaxed it. r²SCAN at 500 eV (PAW, Γ point, dipole correction) then relaxed it for up to 12 steps, towards 0.12 eV/Å. Atoms tagged 0 stayed where the potentials put them, and those tagged 2 moved as one body. The undoped stacks' and crystalline oxides' values were calculated beforehand in the DFT code, with the same PAW files. A threshold shift is the vacuum step of a blank, which is the same stack with a layer of HfO₂, less this stack's.", "check_against_measurements": "This method missed its check: for six elements, differences between mean shifts were 0.32 V off, where 0.25 was allowed and predicting no change gives 0.44. That supports a large change's direction, and not its size. The other quantities are unchecked. No measured shift was compared for Ce. No measured shift was compared for Sn.", "limits": "There is no silicon channel, gate metal or fixed charge, and the layer was put at the interface by hand. The potentials have no explicit long-range electrostatics. PET-MAD's energies favour large dipoles more than r²SCAN's do, so it probably exaggerates differences between layers. The slab's free faces can set its gap. The melt's height is fixed by an assumed volume for each oxide, which the added thickness mostly repeats.", "note": "This is one small glass. Its step scatters from glass to glass by 0.6 to 1.2 V, depending on the layer, so only the mean of many is a prediction. A state's shares are as the DFT code divides it among the atoms, and another division would give other shares.", "zero_of_the_shifts": "The blank only adds HfO₂ to HfO₂, which should shift nothing, yet its vacuum step lies 0.26 ± 0.05 V from that of the stack with no layer, for an unknown cause. So the zero of these shifts is unsure by about that much, and those from the blank were mostly more negative than the measured ones.", "threshold_shift_of_all_cells_V": {"mean": -0.331, "standard_error": 0.055, "cells": 119, "mean_from_the_stack_with_no_layer": -0.073}, "r2SCAN": {"vacuum_step_hafnia_less_silica_eV": -1.588, "slab_gap_eV": 1.176, "highest_filled_state_shares": {"Si": 0.0, "O": 0.95, "Hf": 0.03, "Sn": 0.01, "Ce": 0.01}, "lowest_empty_state_shares": {"Si": 0.0, "O": 0.03, "Hf": 0.0, "Sn": 0.0, "Ce": 0.96}, "threshold_shift_V": -0.387, "largest_force_left_eV_per_angstrom": 0.098, "dopants": {"Ce": {"effective_coordination_number": 5.38, "oxygen_bond_angstrom": 2.262, "share_of_its_oxygens_on_Si": 0.32, "share_of_its_oxygens_on_Hf": 0.74}, "Sn": {"effective_coordination_number": 5.36, "oxygen_bond_angstrom": 2.045, "share_of_its_oxygens_on_Si": 0.24, "share_of_its_oxygens_on_Hf": 0.76}}, "Si_O_Si_bridges": 42, "oxygens_on_one_Si": 12, "O_O_bonds": 0}, "structure_from_the_learned_potentials": {"cell_angstrom": [10.5, 10.5, 30.0], "elements": "Si Si O O O Si O Si Si O O Si O O Si O O O O O O Si O O Si Si Si Si O O O Si O O O O Si O Si O O O O O Si O O O Si O O Si O Si O O Si O O O Si O Si O O O O O Si O Si O O O O Hf O Hf O Hf O O Hf O Hf Hf O O Hf O O O Hf O Hf O Hf O O O Hf O Hf O Hf Hf O Hf O O O O O O O O O O O O Hf O O O O Hf Hf O O Hf O O O Hf Hf Hf O Hf O O Hf O O O O O O O Sn O Sn Ce O O Ce Sn O O O O O O Sn O Ce O Ce O", "tags": "011011000100011110110110101111011001110111111100100100111010000011000100212111112222122221121212211111221112212111212121221212121222212221112211111111111111111111111111", "positions_angstrom": [[5.265, 9.789, 6.518], [7.524, 5.79, 9.601], [5.748, 1.21, 15.077], [4.364, 3.748, 6.923], [8.717, 5.475, 10.677], [2.383, 5.71, 12.142], [2.082, 4.79, 7.574], [4.171, 7.804, 8.532], [0.012, 1.104, 7.245], [5.547, 7.606, 12.659], [4.382, 6.175, 8.251], [0.307, 8.926, 6.254], [2.952, 1.602, 7.728], [2.143, 6.879, 13.237], [8.928, 9.308, 11.266], [7.879, 1.896, 12.912], [5.317, 3.672, 13.697], [5.263, 8.869, 7.896], [9.885, 3.484, 11.778], [10.017, 9.753, 12.353], [6.665, 4.502, 9.044], [5.014, 7.118, 11.173], [1.781, 2.928, 9.473], [0.81, 10.486, 6.357], [0.371, 0.346, 13.187], [8.231, 9.89, 6.491], [0.446, 0.273, 17.397], [7.034, 7.977, 13.341], [3.746, 6.13, 11.35], [1.432, 0.928, 12.129], [0.596, 0.721, 8.743], [7.316, 1.211, 11.533], [7.044, 1.542, 18.546], [3.448, 6.298, 5.882], [4.139, 8.991, 5.592], [1.898, 10.362, 16.882], [2.964, 0.649, 11.78], [7.214, 2.492, 10.57], [2.056, 1.378, 9.061], [3.537, 9.815, 12.468], [9.426, 8.392, 10.033], [0.248, 9.773, 18.751], [6.368, 6.601, 10.414], [2.849, 4.25, 12.719], [10.163, 4.709, 10.699], [3.824, 1.843, 12.532], [1.498, 8.148, 5.463], [10.365, 4.466, 9.05], [9.211, 2.865, 13.142], [6.758, 9.815, 5.832], [2.825, 8.132, 7.673], [6.007, 3.323, 9.936], [8.307, 6.558, 8.343], [2.994, 7.885, 6.066], [4.33, 8.15, 10.097], [2.978, 0.637, 10.156], [4.248, 3.436, 12.524], [8.932, 0.849, 6.882], [0.242, 6.446, 15.281], [9.318, 9.075, 5.564], [3.603, 5.219, 7.143], [0.397, 2.699, 7.135], [4.455, 2.186, 7.53], [5.073, 0.924, 6.693], [4.958, 3.756, 11.086], [1.004, 5.495, 11.246], [5.297, 2.321, 8.929], [10.45, 8.149, 7.672], [1.056, 3.74, 8.244], [1.98, 3.509, 16.937], [9.045, 8.014, 8.502], [8.076, 9.159, 7.924], [2.073, 5.602, 24.477], [3.529, 7.467, 19.662], [9.069, 5.602, 24.474], [1.432, 5.442, 16.662], [3.786, 1.935, 18.695], [3.991, 5.72, 20.419], [2.032, 9.753, 20.815], [5.397, 8.474, 18.95], [9.062, 2.793, 24.533], [2.068, 0.352, 24.483], [0.32, 1.644, 24.111], [0.324, 0.39, 22.528], [6.744, 3.226, 15.043], [9.076, 9.481, 23.014], [9.074, 0.353, 24.485], [0.319, 3.116, 22.725], [3.821, 6.892, 24.11], [7.861, 6.935, 14.202], [5.835, 6.838, 20.277], [5.57, 8.042, 24.537], [9.181, 8.3, 19.008], [5.566, 0.351, 24.47], [2.032, 8.487, 18.856], [7.329, 0.385, 22.527], [2.072, 4.229, 23.006], [8.98, 4.443, 20.988], [0.137, 3.735, 19.402], [1.993, 1.808, 20.468], [5.602, 2.984, 19.039], [5.492, 9.654, 20.804], [9.066, 4.227, 23.008], [7.307, 5.638, 22.528], [0.224, 5.541, 20.338], [3.722, 0.597, 20.408], [3.309, 5.766, 15.903], [5.564, 4.232, 23.01], [2.073, 2.794, 24.534], [8.821, 6.649, 19.983], [2.071, 8.044, 24.536], [1.59, 5.484, 18.642], [9.025, 1.605, 20.201], [5.551, 1.656, 20.581], [7.325, 8.362, 22.725], [7.39, 9.316, 18.986], [5.566, 5.6, 24.488], [9.129, 9.653, 20.867], [3.809, 0.383, 22.522], [5.64, 9.928, 17.238], [5.572, 9.473, 23.006], [5.564, 2.792, 24.534], [2.186, 4.659, 20.879], [3.822, 8.358, 22.717], [10.194, 1.712, 13.765], [3.816, 1.642, 24.104], [7.315, 0.431, 20.34], [3.818, 3.106, 22.709], [4.113, 4.554, 18.756], [7.32, 6.891, 24.112], [0.324, 8.362, 22.715], [0.325, 5.639, 22.523], [7.314, 3.112, 22.715], [2.083, 3.364, 18.885], [0.324, 6.896, 24.106], [2.073, 9.48, 23.008], [3.825, 5.635, 22.526], [0.286, 0.661, 20.435], [9.626, 10.491, 16.567], [3.716, 9.811, 18.775], [7.316, 1.646, 24.106], [9.076, 8.042, 24.537], [3.832, 9.756, 15.116], [6.895, 5.1, 15.938], [7.178, 4.314, 18.802], [5.354, 3.285, 16.806], [8.025, 2.135, 16.22], [8.308, 0.208, 10.742], [5.002, 5.327, 16.818], [0.494, 1.645, 18.255], [5.105, 10.366, 13.615], [7.459, 0.049, 16.402], [6.69, 9.279, 14.299], [5.454, 7.078, 17.573], [8.989, 3.041, 18.188], [8.764, 6.124, 15.782], [9.719, 4.74, 16.97], [0.979, 9.952, 14.374], [8.576, 3.928, 14.184], [5.564, 4.323, 20.877], [1.808, 7.66, 17.069], [6.0, 0.41, 11.929], [7.297, 5.485, 20.454], [8.777, 7.602, 17.208], [1.989, 8.191, 14.884], [0.55, 7.508, 19.795], [3.957, 0.723, 16.689], [7.853, 8.42, 12.037]]}, "structure_after_r2SCAN": {"cell_angstrom": [10.5, 10.5, 30.0], "elements": "Si Si O O O Si O Si Si O O Si O O Si O O O O O O Si O O Si Si Si Si O O O Si O O O O Si O Si O O O O O Si O O O Si O O Si O Si O O Si O O O Si O Si O O O O O Si O Si O O O O Hf O Hf O Hf O O Hf O Hf Hf O O Hf O O O Hf O Hf O Hf O O O Hf O Hf O Hf Hf O Hf O O O O O O O O O O O O Hf O O O O Hf Hf O O Hf O O O Hf Hf Hf O Hf O O Hf O O O O O O O Sn O Sn Ce O O Ce Sn O O O O O O Sn O Ce O Ce O", "tags": "011011000100011110110110101111011001110111111100100100111010000011000100212111112222122221121212211111221112212111212121221212121222212221112211111111111111111111111111", "positions_angstrom": [[5.265, 9.789, 6.518], [7.528, 5.782, 9.582], [5.592, 0.759, 14.874], [4.364, 3.748, 6.923], [8.69, 5.437, 10.678], [2.378, 5.598, 12.05], [2.082, 4.79, 7.574], [4.171, 7.804, 8.532], [0.012, 1.104, 7.245], [5.505, 7.581, 12.573], [4.382, 6.175, 8.251], [0.307, 8.926, 6.254], [2.952, 1.602, 7.728], [2.159, 6.769, 13.138], [9.025, 9.169, 11.35], [7.759, 1.901, 12.918], [5.218, 3.46, 13.692], [5.263, 8.869, 7.896], [9.837, 3.412, 11.73], [10.13, 9.46, 12.497], [6.665, 4.502, 9.044], [4.972, 7.045, 11.089], [1.786, 2.927, 9.48], [0.81, 10.486, 6.357], [0.454, 0.226, 13.14], [8.231, 9.89, 6.491], [0.27, -0.34, 17.129], [7.065, 7.681, 13.251], [3.729, 6.033, 11.241], [1.383, 0.791, 11.954], [0.596, 0.721, 8.743], [7.299, 1.084, 11.544], [6.954, 0.989, 18.27], [3.448, 6.298, 5.882], [4.139, 8.991, 5.592], [1.755, 9.609, 16.808], [2.945, 0.547, 11.664], [7.22, 2.319, 10.509], [2.056, 1.378, 9.061], [3.485, 9.688, 12.318], [9.47, 8.359, 10.031], [0.03, 9.22, 18.512], [6.36, 6.601, 10.374], [2.837, 4.145, 12.614], [10.13, 4.661, 10.681], [3.78, 1.753, 12.347], [1.498, 8.148, 5.463], [10.365, 4.466, 9.05], [9.203, 2.756, 13.081], [6.758, 9.815, 5.832], [2.825, 8.132, 7.673], [6.063, 3.276, 9.927], [8.307, 6.558, 8.343], [2.994, 7.885, 6.066], [4.296, 8.138, 10.096], [3.002, 0.549, 10.053], [4.223, 3.309, 12.447], [8.932, 0.849, 6.882], [0.154, 5.962, 15.011], [9.318, 9.075, 5.564], [3.603, 5.219, 7.143], [0.397, 2.699, 7.135], [4.455, 2.186, 7.53], [5.073, 0.924, 6.693], [5.066, 3.732, 11.111], [0.971, 5.426, 11.223], [5.297, 2.321, 8.929], [10.45, 8.149, 7.672], [1.056, 3.74, 8.244], [1.85, 2.93, 16.635], [9.045, 8.014, 8.502], [8.076, 9.159, 7.924], [1.925, 4.986, 24.184], [3.381, 6.906, 19.371], [8.921, 4.986, 24.181], [1.353, 4.91, 16.372], [3.67, 1.366, 18.394], [3.834, 5.152, 20.123], [1.88, 9.157, 20.518], [5.253, 7.91, 18.675], [8.914, 2.177, 24.24], [1.92, -0.264, 24.19], [0.172, 1.028, 23.818], [0.176, -0.226, 22.235], [6.67, 2.754, 14.866], [8.927, 8.865, 22.721], [8.926, -0.262, 24.192], [0.171, 2.501, 22.432], [3.673, 6.276, 23.817], [7.738, 6.476, 13.992], [5.698, 6.253, 19.951], [5.422, 7.426, 24.244], [9.033, 7.701, 18.748], [5.418, -0.264, 24.177], [1.893, 7.981, 18.597], [7.18, -0.231, 22.234], [1.924, 3.614, 22.713], [8.839, 3.842, 20.671], [0.062, 3.115, 19.173], [1.856, 1.203, 20.145], [5.486, 2.424, 18.753], [5.374, 9.058, 20.528], [8.918, 3.612, 22.715], [7.159, 5.022, 22.234], [0.105, 4.959, 20.054], [3.596, 0.027, 20.131], [3.213, 5.147, 15.623], [5.416, 3.616, 22.717], [1.925, 2.178, 24.241], [8.683, 6.078, 19.753], [1.923, 7.428, 24.243], [1.492, 4.872, 18.358], [8.892, 1.019, 19.953], [5.42, 1.068, 20.285], [7.177, 7.747, 22.432], [7.257, 8.774, 18.654], [5.418, 4.984, 24.195], [8.954, 9.053, 20.592], [3.661, -0.233, 22.229], [5.455, 9.484, 17.006], [5.424, 8.858, 22.714], [5.415, 2.176, 24.241], [2.057, 4.074, 20.598], [3.674, 7.743, 22.424], [10.14, 1.55, 13.623], [3.668, 1.027, 23.81], [7.187, -0.161, 20.067], [3.67, 2.49, 22.416], [4.004, 3.998, 18.457], [7.172, 6.276, 23.819], [0.176, 7.747, 22.422], [0.177, 5.024, 22.23], [7.165, 2.496, 22.422], [1.976, 2.794, 18.569], [0.176, 6.28, 23.812], [1.924, 8.864, 22.715], [3.677, 5.02, 22.233], [0.14, 0.089, 20.178], [9.539, 9.787, 16.202], [3.602, 9.257, 18.526], [7.168, 1.03, 23.813], [8.928, 7.426, 24.244], [3.778, 9.144, 14.926], [6.803, 4.6, 15.779], [7.04, 3.759, 18.527], [5.292, 2.73, 16.574], [7.984, 1.628, 15.987], [8.47, 0.139, 10.961], [4.889, 4.785, 16.553], [0.321, 1.073, 17.883], [5.081, 9.848, 13.454], [7.334, -0.412, 16.277], [6.736, 8.933, 14.262], [5.269, 6.578, 17.25], [8.894, 2.552, 17.97], [8.689, 5.55, 15.512], [9.644, 4.248, 16.815], [1.245, 10.057, 14.352], [8.624, 3.763, 14.204], [5.413, 3.745, 20.585], [1.735, 7.051, 16.819], [6.033, 0.202, 11.918], [7.156, 4.909, 20.179], [8.684, 7.016, 16.948], [1.697, 7.931, 14.802], [0.421, 6.912, 19.464], [3.776, 0.195, 16.41], [7.926, 8.23, 12.025]]}, "run_times": ["melt and quench of 2 cells with the learned potential PET-MAD, 64 runs (168 atoms): 2,200 to 5,643 s each on 4 vCPUs (AMD EPYC, Intel Xeon).", "r²SCAN relaxation, 127 runs (168 atoms): 482 to 7,716 s each on 16 vCPUs (AMD EPYC, Intel Xeon).", "HSE06 single point, 4 runs (168 atoms): 494 to 1,278 s each on 16 vCPUs (AMD EPYC, Intel Xeon)."]}